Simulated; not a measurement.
{"formula": "Re", "space_group": "P6_3/mmc", "property": "sound speeds, the Debye temperature, and rough estimates of the thermal conductivity", "method": {"name": "Christoffel's equation for sound, starting from the crystal as relaxed in vdW-DF3-opt2", "program": "VASP 6.6.1", "run_in": "vdW-DF3-opt2", "by_quantity": ["Debye temperature, longitudinal speed of sound, transverse speed of sound: vdW-DF3-opt2, from the elastic constants"], "in_general": "The elastic constants, from strained cells in the ground state's own method, give the speeds and the Debye temperature. Cahill's model gives the conductivity of a glass, and Slack's formula a rough one for the crystal, with no scattering calculated and the anharmonicity guessed from Poisson's ratio. In our test on 51 measured crystals, with r²SCAN's elastic constants, Slack's was typically off by a factor of 2.6, either way. The ground state's own program gives the stresses. Our own scripts fit the elastic constants to them, and apply the published formulas."}, "values": {"longitudinal_sound_speed_of_a_polycrystal_in_km/s": 5.44, "shear_sound_speed_of_a_polycrystal_in_km/s": 2.93, "Debye_mean_of_the_sound_speeds_in_km/s": 3.27, "highest_sound_speed_in_any_direction_in_km/s": 5.74, "lowest_sound_speed_in_any_direction_in_km/s": 2.77, "acoustic_impedance_of_a_polycrystal_in_MRayl": 113.9, "Debye_temperature_from_the_elastic_constants_in_K": 397, "least_lattice_thermal_conductivity_at_300_K_by_Cahill's_model_in_W/(m_K)": 0.93, "lattice_thermal_conductivity_at_300_K_by_Slack's_formula_in_W/(m_K)": null}, "structure": {"cell": {"a": 2.764, "c": 4.459}, "sites": [["Re", "2c", "1/3", "2/3", 0.25]], "relaxed_in": "vdW-DF3-opt2", "starting_structure": "a measured one from the Crystallography Open Database"}, "notes_on_the_results": {"notes": ["Sound, from the elastic constants by VASP's vdW-DF3-opt2: in a polycrystal 5.44 km/s lengthwise and 2.93 in shear, from a bulk modulus of 379 GPa, a shear modulus of 180 GPa and a density of 20.96 g/cm³. Its acoustic impedance is 113.9 MRayl.", "The three waves' speeds in km/s are 5.49, 2.91 and 2.77 along a; 5.74, 2.77 and 2.77 along c. Over all directions they range from 2.77 to 5.74.", "Debye temperature: 397 K, from a mean speed of 3.27 km/s, which is over the single crystal's directions and weights the slowest waves most.", "Cahill's model gives 0.93 W/(m K) at 300 K for the conductivity that its lattice would have as a glass, which is roughly the least that it could have.", "In vdW-DF3-opt2 it is a metal, whose electrons carry and scatter heat, so Slack's estimate is left out."]}, "run_times": {"this_calculation": ["The learned potential PET-OMat, finite-difference Hessian to precondition DFT's relaxation, 4 runs (2 atoms): 1 to 9 s each on 4 vCPUs (AMD EPYC), summing to 20 s.", "VASP, vdW-DF3-opt2 relaxation in a fixed cell for the elastic constants, 4 runs (2 atoms, 15,138 k-points): from 52 s (1 step) to 27 min (9 steps) on 16 vCPUs, summing to 42 min.", "Together these used 11 vCPU-hours."]}}